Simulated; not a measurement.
{"material": "amorphous SiO₂/largely crystalline HfO₂ with an oxide layer of 50% Sm and 50% Sr", "family": "dipole layers between amorphous silica and largely crystalline hafnia", "design": {"dopant": "Sm", "codopant": "Sr", "share": 50}, "added_cations_1e14_per_cm2": {"Sm": 3.63, "Sr": 3.63}, "method": "Learned potentials made this structure. NEP89 quenched the two films, and PET-MAD relaxed them, and then, with every mass set to 25 u, melted the middle of the stack at 5000 K, held it at 3200 K for 4.5 ps, cooled it to 1400 K in 9 ps and then to 100 K, and relaxed it. r²SCAN in our DFT code at 500 eV (PAW, Γ point, dipole correction) then relaxed it for up to 12 steps, towards 0.12 eV/Å. Atoms tagged 0 stayed where the potentials put them, and those tagged 2 moved as one body. The undoped stacks' and crystalline oxides' values were calculated beforehand in our DFT code, with the same PAW files. A threshold shift is the vacuum step of a blank, which is the same stack with a layer of HfO₂, less this stack's. The learned potential is poor for open 4f shells, so it melted Y in place of Sm, and only the DFT relaxation tells the two apart. There Sm is trivalent, with its 4f electrons held in the core, so their levels are left out of the gap.", "check_against_measurements": "This method missed its check: for six elements, differences between mean shifts were 0.32 V off, where 0.25 was allowed and predicting no change gives 0.44. That supports a large change's direction, and not its size. The other quantities are unchecked. No measured shift was compared for Sm. Measured with Sr alone, in other stacks: the most negative of five caps of unknown dose (Kirsch et al., Applied Physics Letters, 2008), whose shifts were 0.25 to 0.6 V in size (Sivasubramani et al., VLSI Symposium 2007).", "limits": "There is no silicon channel, gate metal or fixed charge, and the layer was put at the interface by hand. The potentials have no explicit long-range electrostatics. PET-MAD's energies favour large dipoles more than r²SCAN's do, so it probably exaggerates differences between layers. The slab's free faces can set its gap. The melt's height is fixed by an assumed volume for each oxide, which the added thickness mostly repeats.", "note": "This is one small glass. Its step scatters from glass to glass by 0.6 to 1.2 V, depending on the layer, so only the mean of many is a prediction. A state's shares are as our DFT code divides it among the atoms, and another division would give other shares.", "caution": "Some of these results are doubtful; see the notes after them.", "zero_of_the_shifts": "The blank only adds HfO₂ to HfO₂, which should shift nothing, yet its vacuum step lies 0.26 ± 0.05 V from that of the stack with no layer, for an unknown cause. So the zero of these shifts is unsure by about that much, and those from the blank were mostly more negative than the measured ones.", "threshold_shift_of_all_cells_V": {"mean": -0.923, "standard_error": 0.067, "cells": 128, "mean_from_the_stack_with_no_layer": -0.659}, "r2SCAN": {"vacuum_step_hafnia_less_silica_eV": -1.775, "slab_gap_eV": 3.643, "highest_filled_state_shares": {"Si": 0.03, "O": 0.95, "Hf": 0.0, "Sm": 0.01, "Sr": 0.01}, "lowest_empty_state_shares": {"Si": 0.0, "O": 0.4, "Hf": 0.6, "Sm": 0.0, "Sr": 0.0}, "threshold_shift_V": 0.535, "largest_force_left_eV_per_angstrom": 0.108, "dopants": {"Sm": {"effective_coordination_number": 5.19, "oxygen_bond_angstrom": 2.316, "share_of_its_oxygens_on_Si": 0.47, "share_of_its_oxygens_on_Hf": 0.59}, "Sr": {"effective_coordination_number": 5.75, "oxygen_bond_angstrom": 2.601, "share_of_its_oxygens_on_Si": 0.46, "share_of_its_oxygens_on_Hf": 0.62}}, "Si_O_Si_bridges": 44, "oxygens_on_one_Si": 9, "O_O_bonds": 0}, "structure_from_the_learned_potentials": {"cell_angstrom": [10.5, 10.5, 29.0], "elements": "Si Si O O O O Si Si O Si Si Si O O Si O O O O O Si Si Si O Si Si O O Si Si O Si O O O O O Si Si O O O O O O O O O O O Si O Si O O O Si O O O Si O O O O O O O O Si Si O O O O O Hf Hf Hf O O O Hf O O O O O Hf O Hf O Hf O O O O Hf O O Hf O Hf Hf Hf O O Hf Hf O Hf O O O O O Hf O O O O O Hf Hf Hf O Hf O Hf O O O O O O Hf O O O O O Hf O Hf O Sm Sr O O Sr O O Sm Sm O O O Sr O Sm Sr O", "tags": "111011101000100000101010100111110001000011100110010010100101111001100101112111111212122221212121122212221112112222121112212121122211112222221121111111111111111111", "positions_angstrom": [[9.758, 9.286, 13.261], [8.087, 1.086, 9.127], [1.936, 5.708, 9.501], [2.651, 1.291, 7.144], [0.545, 4.718, 12.339], [8.349, 8.748, 12.605], [3.97, 8.47, 12.154], [8.625, 1.405, 6.035], [9.264, 6.533, 11.486], [2.862, 2.906, 7.075], [1.826, 6.92, 8.428], [10.411, 3.842, 5.985], [6.708, 6.806, 12.315], [6.499, 3.457, 7.308], [7.624, 4.631, 7.352], [4.256, 3.054, 6.153], [7.015, 5.874, 6.528], [8.949, 10.359, 5.612], [9.994, 2.952, 15.451], [7.37, 8.236, 5.486], [0.19, 0.572, 10.885], [3.783, 0.12, 7.182], [3.02, 4.53, 9.855], [3.461, 9.398, 6.151], [7.952, 7.512, 11.582], [7.291, 8.768, 8.693], [8.755, 1.414, 7.678], [4.583, 5.421, 12.95], [9.409, 5.017, 12.09], [7.586, 3.957, 10.198], [0.222, 9.882, 12.041], [4.6, 5.216, 14.572], [2.096, 7.242, 5.282], [6.136, 8.044, 7.803], [7.091, 1.838, 5.549], [0.446, 1.989, 11.62], [9.135, 4.276, 6.898], [0.604, 6.722, 5.769], [6.324, 7.329, 6.339], [3.176, 3.6, 8.533], [3.253, 9.576, 11.15], [10.429, 8.022, 14.073], [7.346, 2.395, 9.753], [7.843, 4.937, 8.916], [9.776, 2.42, 5.403], [7.579, 8.046, 10.105], [1.687, 8.322, 9.244], [1.421, 3.504, 6.568], [3.222, 7.095, 7.604], [9.008, 3.911, 10.998], [3.409, 7.758, 6.126], [8.639, 8.682, 7.734], [5.35, 5.832, 11.544], [4.869, 7.239, 5.617], [4.656, 7.363, 11.216], [10.0, 7.893, 5.504], [8.78, 8.806, 6.085], [1.41, 0.298, 9.856], [7.026, 10.352, 8.941], [6.545, 4.65, 11.196], [1.34, 3.224, 12.163], [2.663, 7.916, 12.975], [8.73, 4.92, 13.503], [5.224, 0.85, 6.957], [3.758, 9.966, 8.643], [4.887, 6.533, 15.456], [4.401, 5.141, 10.32], [0.204, 5.249, 5.148], [0.657, 6.54, 7.386], [2.549, 9.635, 9.699], [5.748, 2.313, 6.436], [9.265, 0.595, 10.141], [0.701, 5.75, 15.669], [5.676, 4.034, 14.923], [7.963, 2.469, 23.846], [8.991, 9.401, 19.817], [7.376, 5.937, 18.182], [4.834, 4.224, 19.632], [4.993, 7.607, 19.716], [6.227, 0.728, 18.187], [3.716, 3.856, 17.928], [2.713, 5.973, 23.84], [10.416, 7.824, 19.706], [10.404, 2.472, 23.789], [0.781, 0.761, 18.005], [7.965, 5.967, 23.841], [2.706, 9.472, 23.844], [10.358, 7.724, 21.832], [9.109, 7.72, 23.419], [6.39, 5.936, 20.122], [6.522, 9.468, 22.319], [1.093, 2.429, 20.133], [9.11, 0.718, 23.421], [0.982, 3.907, 17.908], [7.635, 4.215, 22.03], [6.336, 7.763, 18.168], [8.712, 0.789, 18.265], [3.856, 0.72, 23.419], [5.108, 0.719, 21.834], [7.638, 0.716, 22.033], [2.358, 2.422, 18.413], [5.109, 7.718, 21.832], [3.856, 7.721, 23.416], [3.859, 4.221, 23.421], [10.156, 0.691, 19.728], [6.025, 9.498, 20.16], [1.085, 9.536, 20.129], [1.273, 5.973, 22.313], [7.517, 9.528, 18.4], [3.847, 5.949, 19.604], [6.523, 5.967, 22.318], [7.636, 7.72, 22.031], [5.108, 4.219, 21.836], [10.36, 0.72, 21.833], [3.76, 2.506, 20.03], [10.405, 5.972, 23.786], [1.322, 3.64, 15.554], [7.606, 2.304, 16.478], [2.208, 9.456, 15.987], [2.386, 7.724, 22.025], [2.388, 0.723, 22.028], [3.59, 8.425, 18.617], [6.522, 2.466, 22.319], [7.635, 2.561, 18.559], [1.27, 9.473, 22.314], [8.965, 7.096, 18.55], [4.958, 0.838, 19.746], [10.4, 9.473, 23.789], [1.273, 2.472, 22.316], [2.711, 2.472, 23.845], [1.794, 2.834, 13.65], [3.498, 0.643, 18.348], [6.295, 2.448, 20.152], [8.344, 9.21, 16.601], [5.147, 9.468, 23.787], [9.11, 4.217, 23.417], [5.153, 2.468, 23.793], [5.155, 5.972, 23.792], [7.958, 9.469, 23.852], [2.387, 4.222, 22.03], [9.107, 2.471, 20.0], [10.392, 4.112, 19.615], [10.359, 4.218, 21.831], [2.144, 9.618, 17.864], [2.454, 3.581, 11.064], [1.496, 6.388, 13.699], [2.883, 6.199, 17.296], [2.432, 2.209, 16.313], [9.569, 10.499, 14.274], [6.406, 8.107, 14.555], [2.993, 4.917, 14.921], [6.252, 4.146, 18.099], [9.426, 0.956, 16.175], [7.949, 4.134, 15.265], [7.959, 6.101, 16.239], [8.743, 4.39, 18.479], [0.691, 5.955, 20.142], [4.984, 2.313, 16.384], [0.85, 7.96, 17.9], [9.819, 7.39, 16.319], [2.349, 10.328, 13.848], [4.775, 9.316, 13.269]]}, "structure_after_r2SCAN": {"cell_angstrom": [10.5, 10.5, 29.0], "elements": "Si Si O O O O Si Si O Si Si Si O O Si O O O O O Si Si Si O Si Si O O Si Si O Si O O O O O Si Si O O O O O O O O O O O Si O Si O O O Si O O O Si O O O O O O O O Si Si O O O O O Hf Hf Hf O O O Hf O O O O O Hf O Hf O Hf O O O O Hf O O Hf O Hf Hf Hf O O Hf Hf O Hf O O O O O Hf O O O O O Hf Hf Hf O Hf O Hf O O O O O O Hf O O O O O Hf O Hf O Sm Sr O O Sr O O Sm Sm O O O Sr O Sm Sr O", "tags": "111011101000100000101010100111110001000011100110010010100101111001100101112111111212122221212121122212221112112222121112212121122211112222221121111111111111111111", "positions_angstrom": [[10.005, 8.982, 13.052], [8.069, 1.086, 9.113], [1.9, 5.685, 9.488], [2.651, 1.291, 7.144], [0.603, 4.64, 12.066], [8.455, 8.618, 12.601], [4.079, 8.573, 12.15], [8.625, 1.405, 6.035], [9.251, 6.472, 11.25], [2.862, 2.906, 7.075], [1.826, 6.92, 8.428], [10.411, 3.842, 5.985], [6.74, 6.729, 12.28], [6.499, 3.457, 7.308], [7.624, 4.631, 7.352], [4.256, 3.054, 6.153], [7.015, 5.874, 6.528], [8.949, 10.359, 5.612], [10.151, 2.738, 15.237], [7.37, 8.236, 5.486], [0.21, 0.485, 10.769], [3.783, 0.12, 7.182], [3.021, 4.54, 9.819], [3.461, 9.398, 6.151], [7.972, 7.452, 11.529], [7.291, 8.768, 8.693], [8.755, 1.414, 7.678], [4.497, 5.435, 12.895], [9.489, 5.024, 11.957], [7.538, 3.939, 10.18], [0.268, 9.682, 11.77], [4.771, 5.049, 14.486], [2.096, 7.242, 5.282], [6.136, 8.044, 7.803], [7.091, 1.838, 5.549], [0.487, 1.864, 11.582], [9.135, 4.276, 6.898], [0.604, 6.722, 5.769], [6.324, 7.329, 6.339], [3.176, 3.6, 8.533], [3.285, 9.64, 11.149], [10.632, 7.628, 13.692], [7.301, 2.381, 9.723], [7.843, 4.937, 8.916], [9.776, 2.42, 5.403], [7.538, 8.063, 10.108], [1.718, 8.296, 9.287], [1.421, 3.504, 6.568], [3.222, 7.095, 7.604], [8.926, 3.842, 11.024], [3.409, 7.758, 6.126], [8.639, 8.682, 7.734], [5.339, 5.866, 11.499], [4.869, 7.239, 5.617], [4.713, 7.427, 11.21], [10.0, 7.893, 5.504], [8.78, 8.806, 6.085], [1.427, 0.298, 9.727], [7.026, 10.352, 8.941], [6.453, 4.606, 11.145], [1.366, 3.144, 12.014], [2.816, 8.011, 13.021], [8.958, 5.063, 13.433], [5.224, 0.85, 6.957], [3.758, 9.966, 8.643], [5.042, 6.352, 15.384], [4.352, 5.249, 10.276], [0.204, 5.249, 5.148], [0.657, 6.54, 7.386], [2.57, 9.633, 9.698], [5.748, 2.313, 6.436], [9.259, 0.596, 10.102], [0.952, 5.531, 15.475], [5.872, 3.873, 14.635], [8.077, 2.208, 23.648], [9.104, 9.145, 19.625], [7.495, 5.718, 17.976], [4.96, 3.966, 19.432], [5.119, 7.348, 19.53], [6.298, 0.471, 17.963], [3.825, 3.586, 17.747], [2.827, 5.713, 23.642], [10.513, 7.552, 19.515], [10.519, 2.211, 23.591], [0.869, 0.506, 17.834], [8.079, 5.707, 23.644], [2.82, 9.212, 23.646], [10.472, 7.464, 21.635], [9.223, 7.46, 23.221], [6.512, 5.68, 19.93], [6.636, 9.208, 22.121], [1.212, 2.18, 19.94], [9.224, 0.457, 23.223], [1.097, 3.62, 17.703], [7.75, 3.955, 21.832], [6.432, 7.519, 17.973], [8.781, 0.535, 18.137], [3.971, 0.459, 23.221], [5.223, 0.458, 21.637], [7.752, 0.456, 21.835], [2.488, 2.139, 18.234], [5.223, 7.457, 21.634], [3.971, 7.461, 23.218], [3.973, 3.96, 23.223], [10.248, 0.434, 19.553], [6.148, 9.248, 19.967], [1.195, 9.279, 19.935], [1.387, 5.713, 22.115], [7.604, 9.291, 18.208], [3.98, 5.687, 19.427], [6.637, 5.707, 22.12], [7.751, 7.46, 21.833], [5.223, 3.959, 21.638], [10.474, 0.459, 21.636], [3.881, 2.25, 19.846], [10.52, 5.712, 23.588], [1.46, 3.454, 15.454], [7.726, 2.034, 16.296], [2.245, 9.158, 15.877], [2.501, 7.464, 21.827], [2.502, 0.463, 21.83], [3.707, 8.157, 18.451], [6.636, 2.205, 22.121], [7.747, 2.335, 18.35], [1.384, 9.213, 22.116], [9.053, 6.858, 18.389], [5.078, 0.586, 19.546], [10.515, 9.213, 23.591], [1.388, 2.212, 22.118], [2.826, 2.212, 23.647], [1.871, 2.854, 13.501], [3.577, 0.358, 18.213], [6.417, 2.193, 19.948], [8.356, 9.025, 16.376], [5.262, 9.208, 23.589], [9.224, 3.957, 23.219], [5.268, 2.208, 23.595], [5.269, 5.712, 23.594], [8.072, 9.209, 23.654], [2.502, 3.962, 21.832], [9.224, 2.242, 19.796], [10.507, 3.853, 19.408], [10.474, 3.958, 21.633], [2.234, 9.341, 17.748], [2.542, 3.504, 10.988], [1.947, 6.124, 13.454], [2.998, 5.988, 17.151], [2.543, 1.896, 16.101], [10.13, 10.111, 14.188], [6.507, 8.027, 14.545], [3.261, 4.591, 14.958], [6.366, 3.911, 17.879], [9.624, 0.698, 16.031], [8.141, 3.948, 15.076], [8.057, 5.953, 16.061], [8.871, 4.146, 18.236], [0.801, 5.684, 19.948], [5.104, 2.172, 16.114], [0.964, 7.677, 17.743], [9.998, 7.209, 15.99], [2.336, 10.362, 13.898], [4.968, 9.374, 13.221]]}, "notes_on_the_results": {"known_limit": "Where our DFT code holds a lanthanide's 4f shell in the core, it uses pslibrary's PAW files with an added f projector. That projector was set by agreement with VASP, so a repeat in VASP isn't wholly independent. "}, "run_times": ["melt and quench of 2 cells with the learned potential PET-MAD, 64 runs (162 atoms): 2,085 to 5,682 s each on 4 vCPUs (AMD EPYC, Intel Xeon).", "r²SCAN relaxation in our DFT code, 128 runs (162 atoms): 158 to 825 s each on 16 vCPUs (AMD EPYC, Intel Xeon).", "HSE06 single point in our DFT code, 4 runs (162 atoms): 717 to 1,024 s each on 16 vCPUs (Intel Xeon)."]}